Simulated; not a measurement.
{"what": "Modifying a surface, as before an etch: added H, on a rearranged form of bare C54-TiSi₂(001)", "coverage": "24 H atoms in the cell, which is 15.3 per nm², or 3 for each (1×1) cell of the unreconstructed face", "series": "The coverage changes, through 1, 6, 8, 12, 18, 24 and 36 in the cell.", "method": "Plane-wave PAW DFT in our DFT code, with a smooth cutoff centred on 570 eV, a Γ-centred 3×3 mesh, a dipole correction, and Gaussian smearing of 0.2 eV, extrapolated to zero. Slabs and gases were relaxed in r²SCAN+rVV10. RPBE and rev-vdW-DF2 are single points on the r²SCAN+rVV10 structures and lattice, and of those only rev-vdW-DF2 has dispersion. The cell keeps the untreated lattice, so a modified layer can be strained. Energies have no zero-point, thermal or spin–orbit terms, and none is a barrier. Each slab's energy had a search for lower electronic states, spin-polarised ones included. Each gas is the lowest of a few shapes, in each functional's own lowest spin, which needn't be the measured ground state.", "starting_surface": "Ti₃₂Si₆₄, over 156.7 Å². The slab was cut from the bulk crystal, with 4 atomic layers. The lowest 2 are held at the bulk's places. This four-layer slab takes a slight (2×1) distortion, which is calculated and not a measured one. All that, and any count in its name, describes the surface as it was first made. A further search with nothing added, on learned potentials and then in DFT, found a rearranged form, which is the start here. Its energy against the first, in eV a cell, is -1.05 in r²SCAN+rVV10, -0.67 in RPBE and -0.69 in rev-vdW-DF2. Back bonds broken: 12 Si–Ti and 5 Si–Si. New ones: 1 Ti–Ti, 6 Si–Si and 7 Si–Ti. Atoms other than H, N, O, S and halogens that lie over 1.2 Å from the first places that they best match: 5 Si (up to 3.8 Å; 1 lifted, by up to 1.5) and 2 Ti (up to 3.9 Å). Its top, from which heights count, lies 1.5 Å above the first form's. A real surface needn't have this form.", "search": "Basin hopping with short anneals, on the learned potentials PET-MAD-XS and PET-MAD-S (1.6), which have no spin, tried 11,681 structures, with the added atoms on the surface, in its bonds and beneath it. From the lowest, 200 more were tried on another learned potential. The lowest from a search that began on the surface as it was first made was a start and a candidate too. The lowest structures with other added elements were also tried here, first on a learned potential. The surface's own atoms could move, but none was added or lost. A structure didn't count if a molecule had come off (but for a hydride that hydrogen bonds hold), if two like added atoms had bonded, if one lay among the held atoms, or if it stood over 6 Å above the starting top. DFT calculated 23 of them and relaxed 8, with PET-MAD-S choosing the optimiser's steps. DFT ranked them without spin, apart from the few that had a search for lower states. The lowest in this cell needn't be the real surface's form, nor one that it can reach.", "known_errors": "This surface's values haven't been checked against measurements. On elemental metals, r²SCAN+rVV10 overbound 14 measured adatoms by a mean 12% of their bonds (0.41 eV), and RPBE erred by 5%. Against nine measured enthalpies of reactions among main-group gases, the bare electronic energies were off by a mean 2% (0.16 eV) in r²SCAN+rVV10, 8% in RPBE, 5% in rev-vdW-DF2 and 2% in HSE06. Against four of tungsten's fluorides, which also lack spin–orbit coupling, r²SCAN+rVV10 overbound by a mean 7% (0.9 eV). Removal energies haven't been checked against measurements, and aren't etch rates. They can jump by several eV between coverages, with how well the hole heals. Of about 1,600 whose remaining atoms another calculation also reached, a fifth were over 10% lower with the rest in its lowest known form. RPBE's removal energies can be far below the others'. In one test each on Si, TiN and HfO₂, relaxing the slabs in RPBE at its own volume raised them by 1, 5 and 19% (up to 0.65 eV), which closed under a fifth of that difference. A second search, twice as hard and from another seed, ended over 0.05 eV a cell above or below the first in 3 of 78 plain overlayers, and in 33 of 76 rebuilt layers. Those 33 differed by a median 3% of the mean reaction energy (0.04 eV), and four by over 10%. On the same structures and one k-point, VASP differed from our DFT code by a mean 0.7% in both 173 reaction energies (0.01 eV) and 100 removal energies (0.03 eV). Lower structures can still have been missed. A rebuilt layer's shift of levels depends on the structure that its search ended in, which all the methods share. In 76 such layers a second search moved it by a mean 22% (0.24 eV) in r²SCAN+rVV10, and by up to 2 eV, with a change of sign. It moved 78 plain overlayers' shifts by a mean 4%, and seven of those by 0.05 to 0.5 eV.", "lowest_structure_in_r²SCAN+rVV10": "Back bonds broken in the cell: 17. Added atoms that lie beneath a neighbour: 0. Atoms other than H, N, O, S and halogens that lie over 1.2 Å from the starting places that they best match: 6 Si (up to 2.5 Å) and 2 Ti (up to 3.8 Å). With so many moved, another matching of the atoms could give far fewer broken and new bonds. New bonds among the surface's own atoms: 10 Si–Ti and 7 Si–Si. These changes count from the rearranged start. Of the back bonds of the surface as it was first made it breaks fewer (12), so some may only undo that rearrangement.", "reaction_energies_eV (negative is downhill)": [{"reaction": "1/2 H₂(g) → H(surface)", "mean_from_the_starting_surface": {"r²SCAN+rVV10": -0.19, "RPBE": 0.01, "rev-vdW-DF2": -0.15}, "methods_on_its_sign": "too near zero to tell", "mean_from_18_to_24_in_the_cell": {"r²SCAN+rVV10": -0.18, "RPBE": 0.07, "rev-vdW-DF2": -0.12}}, {"reaction": "H(g) → H(surface)", "mean_from_the_starting_surface": {"r²SCAN+rVV10": -2.52, "RPBE": -2.28, "rev-vdW-DF2": -2.58}, "methods_on_its_sign": "they agree"}], "taking_off_an_atom": {"about": "The energy to take one atom of the surface into the gas, alone or with ligands from within 5 Å. PET-MAD-S ranked up to 12 unlike atoms that have enough within that reach, mostly with only their own and the nearest others, and DFT relaxed what the easiest of those left behind. That had no further search, so each value is an upper bound on its reaction's energy in this cell. A lone atom was taken from a modified site. Bonds and moves are net changes, since a like atom can drop into the hole. Only these products were tried.", "from_this_surface": [{"leaves_as": "Ti(g)", "its_unpaired_electrons_in_r²SCAN+rVV10": 4, "energy_eV": {"r²SCAN+rVV10": 6.86, "RPBE": 6.54, "rev-vdW-DF2": 7.32}, "methods_on_the_sign": "they agree", "bonds_cut": {"Si–Ti": 7, "Ti–H": 3}, "net_bonds_gained_by_the_rest": {"Ti–H": 1}, "atoms_tried": 1, "largest_move_of_the_rest_Å": 1.05}, {"leaves_as": "SiH₄(g)", "its_unpaired_electrons_in_r²SCAN+rVV10": 0, "energy_eV": {"r²SCAN+rVV10": 1.65, "RPBE": 0.44, "rev-vdW-DF2": 1.37}, "methods_on_the_sign": "they agree", "bonds_cut": {"Si–Ti": 3, "Si–Si": 2, "Ti–H": 4, "Si–H": 2}, "its_ligands": "It had 2 of its 4 ligands, and took 2 from other atoms.", "atoms_tried": 5, "largest_move_of_the_rest_Å": 0.6}], "from_the_starting_surface": [{"leaves_as": "Ti(g)", "its_unpaired_electrons_in_r²SCAN+rVV10": 4, "energy_eV": {"r²SCAN+rVV10": 6.74, "RPBE": 6.46, "rev-vdW-DF2": 7.1}, "methods_on_the_sign": "they agree", "bonds_cut": {"Ti–Ti": 1, "Si–Ti": 6}, "atoms_tried": 8, "largest_move_of_the_rest_Å": 0.59}]}, "the_modified_layer": {"about": "All in r²SCAN+rVV10, as means over each group. For the surface's own atoms, two numbers are the values before and after the modification. Bonds are judged by distance. A back bond joins two of the starting surface's atoms, other than H and terminal groups, and counts as broken once it's 25% longer or another atom has gone into it. ICOHP (more negative for a stronger covalent bond, and not a bond energy) and the bond order ICOBI come from our DFT code's own, still provisional projection, and compare only between bonds of the same elements. Bader's charges are left out where their basins are in doubt. Löwdin's depend on the projection, and show only trends.", "added_atoms": [{"atoms": "24 H, bonded to 1 Si and 1 Ti", "height_over_those_Å": 1.1, "Bader_charge_e": -0.66, "Löwdin_charge_e": -0.1, "H–Ti": {"length_Å": 1.933, "range_Å": [1.87, 2.04], "ICOHP_eV": -1.35, "ICOBI": 0.22}, "H–Si": {"length_Å": 1.601, "range_Å": [1.57, 1.63], "ICOHP_eV": -4.5, "ICOBI": 0.58}}], "lowest_and_highest_added_atom_over_the_starting_top_Å": [-0.65, -0.12], "mean_distance_to_the_nearest_like_added_atom_Å": {"H": 2.2}, "the_surface's_atoms": [{"atoms": "12 Si, bonded to 2 H of the added atoms", "rise_Å": -0.12, "Bader_charge_e": [-0.59, 0.57], "change_of_Löwdin_charge_e": 0.3, "back_bonds_an_atom": {"before": 5.4, "kept": 4.3, "broken": 1.1, "new": {"Ti": 1.0, "Si": 0.5}}, "kept_back_bonds": {"to": "Si, Ti", "length_Å": [2.576, 2.612], "ICOHP_eV": [-2.75, -2.04], "ICOBI": [0.477, 0.334]}}, {"atoms": "8 Ti, bonded to 3 H of the added atoms", "rise_Å": 0.01, "Bader_charge_e": [1.25, 1.28], "change_of_Löwdin_charge_e": -0.11, "back_bonds_an_atom": {"before": 6.8, "kept": 5.5, "broken": 1.2, "new": {"Si": 1.8}}, "kept_back_bonds": {"to": "Si, Ti", "length_Å": [2.633, 2.619], "ICOHP_eV": [-1.9, -1.78], "ICOBI": [0.407, 0.354]}}], "broken_back_bonds_in_the_cell": 17}, "levels_eV": {"work_function_before_and_after": {"r²SCAN+rVV10": [4.5, 4.21], "RPBE": [4.3, 4.06], "rev-vdW-DF2": [4.58, 4.38]}, "its_change": {"r²SCAN+rVV10": -0.3, "RPBE": -0.24, "rev-vdW-DF2": -0.21}}, "other_structures": {"others_that_r²SCAN+rVV10_relaxed_to_within_0.01_to_0.2_eV_a_cell": 0, "some_with_other_sites_or_bonds (which needn't be the next lowest)": [{"r²SCAN+rVV10_energy_above_this_one_eV_a_cell": 0.41, "added_atoms": "8 H bonded to 1 Si; 8 H bonded to 1 Si and 1 Ti; 4 H bonded to 2 Ti; 4 H bonded to 3 Ti. Broken bonds of the surface's own: 42. New ones: 32."}]}, "structure": {"about": "Relaxed in r²SCAN+rVV10, in Cartesian Å, and without its 48 deepest atoms.", "cell": [[12.547, 0.0, 0.0], [-1.763, 12.492, 0.0], [0.0, 0.0, 26.0]], "added": ["H 1.80 2.24 9.86", "H 10.77 5.36 9.86", "H 7.19 8.48 9.86", "H 3.62 11.61 9.86", "H 7.16 0.88 9.86", "H 8.98 10.25 9.86", "H 0.01 7.13 9.86", "H 3.59 4.00 9.86", "H 6.01 5.15 9.57", "H 2.43 8.27 9.57", "H 9.58 2.02 9.57", "H -1.15 11.39 9.57", "H 4.78 7.35 9.57", "H 11.93 1.10 9.57", "H 1.20 10.47 9.57", "H 8.35 4.22 9.57", "H 8.18 12.48 9.33", "H 2.79 6.23 9.33", "H -0.79 9.36 9.33", "H 6.37 3.11 9.33", "H 11.57 3.13 9.33", "H 2.60 0.01 9.33", "H 8.00 6.26 9.33", "H 4.42 9.38 9.33"], "others": ["Si 2.70 3.12 8.91", "Si 4.51 12.49 8.91", "Si 8.09 9.36 8.91", "Si -0.88 6.24 8.91", "Ti 8.60 0.90 8.41", "Ti 1.44 7.14 8.41", "Ti 5.02 4.02 8.41", "Ti 10.41 10.26 8.41", "Ti 5.76 8.47 8.41", "Ti 0.37 2.23 8.41", "Ti 2.19 11.60 8.41", "Ti 9.34 5.35 8.41", "Si 11.22 0.22 8.40", "Si 7.64 3.35 8.40", "Si 0.49 9.59 8.40", "Si 4.06 6.47 8.40", "Si 10.30 2.90 8.40", "Si -0.44 12.27 8.40", "Si 6.72 6.02 8.40", "Si 3.14 9.15 8.40", "Si 4.49 1.56 8.18", "Si 9.88 7.81 8.18", "Si 6.30 10.93 8.18", "Si 0.91 4.68 8.18", "Ti 2.70 3.12 6.35", "Ti 4.51 12.49 6.35", "Ti 8.09 9.37 6.35", "Ti -0.88 6.25 6.35", "Ti 10.76 1.56 6.30", "Ti 7.18 4.68 6.30", "Ti 0.03 10.93 6.30", "Ti 3.60 7.81 6.30", "Si -0.08 3.63 6.26", "Si 3.50 0.51 6.26", "Si 5.31 9.88 6.26", "Si 8.89 6.75 6.26", "Si 4.43 5.20 6.26", "Si 8.00 2.08 6.26", "Si 0.85 8.32 6.26", "Si 7.29 11.98 6.26", "Si 1.89 5.74 6.26", "Si 5.47 2.62 6.26", "Si 9.82 11.45 6.26", "Si 10.86 8.86 6.26", "Si 0.97 1.05 6.26", "Si 2.78 10.41 6.26", "Si 6.36 7.29 6.26", "Si 9.94 4.17 6.26"]}, "run_times": ["r²SCAN+rVV10 relaxation of the starting surface in our DFT code, with other functionals' single points, 2 runs (96 atoms): 1,681 to 2,673 s each on 16 vCPUs (AMD EPYC, Intel Xeon).", "r²SCAN+rVV10 relaxations of a gas in our DFT code, with other functionals' single points, 4 runs (1 to 5 atoms): 29 to 350 s each on 8 vCPUs (AMD EPYC).", "r²SCAN+rVV10 relaxations with the treatment undone, in our DFT code (96 atoms): 451 s on 32 vCPUs (AMD EPYC).", "r²SCAN+rVV10 relaxations of the surfaces that products leave behind, in our DFT code, with other functionals' single points, 2 runs (95 to 119 atoms): 4,772 to 6,863 s each on 32 vCPUs (Intel Xeon).", "basin hopping on the learned potentials PET-MAD-XS and PET-MAD-S (1.6), 3 runs (120 atoms): 2,744 to 3,938 s each on 16 vCPUs (AMD EPYC, Intel Xeon).", "random changes to structures, with no calculation: 8 s on 4 vCPUs (AMD EPYC).", "relaxations with a learned potential, and not DFT, 2 runs (120 atoms): 1 to 9 s each on one shared H100.", "r²SCAN+rVV10 relaxations of a coverage's candidates in our DFT code, with other functionals' single points, 2 runs (120 atoms): 2,170 to 5,134 s each on 32 vCPUs (Intel Xeon, Intel Xeon 6975P-C)."]}